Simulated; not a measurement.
{"formula": "PbZrO3", "space_group": "P2_1/c", "property": "electric field gradients and quadrupole couplings", "method": {"name": "r²SCAN", "program": "dft", "known_error": "In our tests on 74 crystals, 83 quadrupole couplings of various elements lay typically 10% from the measured ones, and within 25% four times in five, though small ones can be far off."}, "notes": ["The gradients are for atoms at rest. Vzz is the tensor's principal value of largest size. A coupling is the size of eQVzz/h, for the isotope's tabulated quadrupole moment Q (Stone, IAEA, INDC(NDS)-0833, 2021). A site's number counts its element's sites in the structure's order.", "Spin–orbit coupling is left out, which can move the gradients at and beside Pb. In our tests it moved some heavy elements' by next to nothing, and Bi's in Bi₂Se₃ by over half.", "We haven't compared a gradient at Pb with measurement, so the known error doesn't cover it.", "The remaining notes are on the crystal's structure and ground state.", "The gap in r²SCAN is typically 20 to 30% too narrow, by our tests.", "With spin–orbit coupling a gap in r²SCAN is usually too narrow, so it needn't be nearer the real one than the gap without."], "caution": "Some of these results are doubtful; see the notes after them.", "structure": {"cell": {"a": 7.13, "b": 5.564, "c": 7.651, "beta": 98.37}, "sites": [["Pb", "4e", 0.1076, 0.2418, 0.1421], ["Zr", "4e", 0.4212, 0.743, 0.0788], ["O", "4e", 0.1504, 0.6442, 0.5758], ["O", "4e", 0.3155, 0.0755, 0.4554], ["O", "4e", 0.4572, 0.5822, 0.3315]], "relaxed_in": "r²SCAN", "starting_structure": "a calculated one from the Alexandria database"}, "values": {"sites": {"Pb": {"Vzz_1e21_V_per_m2": -35.8, "asymmetry": 0.02}, "Zr": {"Vzz_1e21_V_per_m2": 5.43, "asymmetry": 0.99, "isotope": "91Zr", "quadrupole_coupling_size_MHz": 23.1, "highest_NQR_line_MHz": 6.12}, "O1": {"Vzz_1e21_V_per_m2": 3.88, "asymmetry": 0.24, "Vzz_axis": "at 85° to its shortest bond (to Zr)", "isotope": "17O", "quadrupole_coupling_size_MHz": 2.4, "highest_NQR_line_MHz": 0.712}, "O2": {"Vzz_1e21_V_per_m2": 2.75, "asymmetry": 0.64, "Vzz_axis": "at 57° to its shortest bond (to Zr)", "isotope": "17O", "quadrupole_coupling_size_MHz": 1.7, "highest_NQR_line_MHz": 0.478}, "O3": {"Vzz_1e21_V_per_m2": -0.78, "asymmetry": 0.55, "Vzz_axis": "at 83° to its shortest bond (to Zr)", "isotope": "17O", "quadrupole_coupling_size_MHz": 0.486, "highest_NQR_line_MHz": 0.138}}}, "ground_state": {"method": "r²SCAN", "program": "dft", "energy_above_hull_meV_per_atom": 60, "magnetic_order": "none"}, "notes_on_the_results": {"notes": ["By Löwdin's projections, O1's p orbital along the axis of Vzz holds 1.59 electrons, and the two across it 1.70 each on average; O2's p orbital along the axis of Vzz holds 1.61 electrons, and the two across it 1.69 each on average; O3's p orbital along the axis of Vzz holds 1.70 electrons, and the two across it 1.67 each on average. These counts move charge from anions to cations, so they compare only between sites with like neighbours, and to about 0.03 electron. In our tests an imbalance of under 0.2 electron followed the gradient poorly.", "Where the asymmetry is near 1, Vzz's sign and axis say little.", "The remaining notes are on the crystal's structure and ground state.", "Another structure of this formula, a measured one (COD 2003071) in space group Pbam, lies 26 meV per atom below the crystal."]}, "run_times": {"this_property": ["r²SCAN single point with electric field gradients (20 atoms, 128 k-points): 14 s on 16 vCPUs (AMD EPYC).", "r²SCAN single point (20 atoms, 128 k-points): 16 s on 16 vCPUs (AMD EPYC).", "Together these used 8.0 vCPU-minutes."]}}